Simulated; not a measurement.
{"material": "amorphous Hf₉₅Zr₅ oxide", "family": "optical oxide films and glasses", "design": {"base": "Hf", "second": "Zr", "second_percent": 5, "third": null, "third_percent": 0, "fourth": null, "fourth_percent": 0}, "nominal_atomic_percent": {"Hf": 31.67, "O": 66.67, "Zr": 1.67}, "method": "One cell of this glass, which learned potentials quenched from the melt and DFT then relaxed. One cell's values scatter about the glass's. Springs kept the hot anions from pairing. So fast a quench leaves more disorder than a real glass has, and the composition may really crystallise or unmix. VASP then calculated the cells in r²SCAN+rVV10 at one k-point, without spin. A cell counts as relaxed if no force is over 0.15 eV/Å. A learned potential proposes how the ions follow a strain or a field, and directions in which it slides are pinned. That can leave one cell's modulus a fifth too high. The moduli are Voigt's averages, an upper bound. Neighbours are counted within 1.32 times the cation's usual distance to its three nearest anions, and their means are over the cations. The mean bond length averages each kind of bond's median. The formation energy is from the elements' crystals and molecules, whose runs had their own cutoff and k-meshes, with no correction. The electrons' responses are plain r²SCAN's. The spectrum is of independent electrons on a finer mesh, with the empty bands raised by HSE06's shift. Tauc's line is fitted where α is 30,000 to 200,000 per cm, and no gap is given where it ends well below the cells' lowest transitions. The index is at 633 nm, from ε∞ in a finite field, with that spectrum's dispersion.", "check_against_measurements": {"summary": "Against measurements on dense films and bulk glasses of oxides and oxynitrides, this method's mean error, and its root-mean-square error in a change, were: density 1% low and 5% (45 cases); Young's modulus 18% low and 21% (29 cases); index 1% high and 3% (34 cases); dielectric constant κ 3% low and 37% (76 cases); Tauc gap 13% low and 23% (31 cases, and 1 with no value). Over amorphous materials of all sorts, they were 1% high and 2% for 50 bond lengths, and 1% high and 13% for 53 coordination numbers. No formation energy or thermal conductivity was compared.", "properties": {"density": {"bar": "met", "least_change_taken_as_resolved": "12%"}, "Young's modulus": {"bar": "missed, with an error in a change of 21% (23% among films), against a bar of 11% and 64% for predicting no change", "least_change_taken_as_resolved": "26%"}, "refractive index": {"bar": "missed, with an error in a change of 4.1% among films, against a bar of 3.5% and 19% for predicting no change", "least_change_taken_as_resolved": "7%"}, "dielectric constant κ": {"bar": "missed, with an error in a change of 37% (45% among films), against a bar of 15% and 90% for predicting no change", "least_change_taken_as_resolved": "57%"}, "Tauc gap": {"bar": "missed, with an error in a change of 23%, against a bar of 9% and 39% for predicting no change", "least_change_taken_as_resolved": "26%"}, "mean bond length": {"bar": "missed, with an error in a change of 2.7% among films, against a bar of 2% and 22% for predicting no change", "least_change_taken_as_resolved": "4%"}, "mean coordination number": {"bar": "missed, with an error in a change of 13% (15% among films), against a bar of 10% and 69% for predicting no change", "least_change_taken_as_resolved": "17%"}}}, "atoms_in_the_cell": {"Hf": 31, "O": 66, "Zr": 2}, "density_g_per_cm3": 9.26, "youngs_modulus_gpa": 155.745, "mean_coordination": 6.545, "mean_bond_length_angstrom": 2.1, "formation_energy_ev_per_atom": -3.744, "static_dielectric_constant": 19.374, "refractive_index": 2.097, "tauc_gap_ev": 5.546, "bulk_modulus_gpa": 126.822, "shear_modulus_gpa": 60.118, "electronic_dielectric_constant": 4.273, "hse06_gap_between_levels_at_gamma_ev": 5.238, "failures": [], "structure_from_the_learned_potential": {"cubic_cell_side_angstrom": 10.692, "positions_angstrom": {"Hf": [[2.571, 3.065, 2.011], [8.345, 9.942, 3.006], [7.226, 3.276, 0.523], [3.346, 9.027, 2.013], [5.821, 0.406, 8.984], [9.202, 5.455, 5.481], [3.624, 1.779, 6.902], [4.253, 5.68, 6.296], [2.673, 4.298, 9.42], [10.354, 2.441, 1.46], [9.057, 7.971, 9.184], [9.257, 10.423, 6.003], [1.185, 6.529, 7.058], [6.47, 7.045, 4.154], [4.928, 3.455, 4.165], [10.567, 2.569, 6.305], [6.908, 2.848, 6.91], [6.387, 8.517, 0.549], [6.794, 8.347, 7.067], [1.879, 0.758, 4.309], [9.464, 1.025, 9.136], [6.059, 5.641, 8.993], [3.535, 8.756, 6.912], [4.59, 5.747, 1.111], [0.426, 8.042, 3.539], [9.614, 4.695, 8.746], [0.376, 9.444, 0.433], [0.738, 5.989, 0.753], [8.44, 5.992, 1.729], [5.606, 0.774, 1.771], [8.087, 2.558, 3.753]], "O": [[4.488, 10.311, 3.167], [8.67, 3.684, 2.056], [1.22, 1.556, 2.508], [8.402, 1.649, 5.772], [6.731, 9.278, 9.349], [3.314, 10.575, 5.817], [7.568, 6.909, 5.813], [9.951, 6.611, 7.892], [1.815, 2.928, 0.098], [10.691, 0.833, 4.924], [2.817, 5.423, 7.736], [4.013, 4.371, 2.529], [8.442, 4.28, 7.007], [9.481, 9.824, 9.892], [10.215, 2.829, 8.39], [5.785, 4.732, 7.267], [2.321, 9.905, 0.475], [3.713, 0.207, 8.654], [4.741, 7.519, 2.159], [8.134, 7.462, 0.273], [7.47, 6.92, 8.441], [5.351, 1.705, 5.59], [0.771, 4.139, 1.973], [5.287, 7.028, 10.343], [1.859, 8.332, 7.817], [7.258, 10.26, 1.32], [6.2, 1.614, 10.64], [9.525, 5.222, 0.13], [9.205, 1.192, 2.642], [0.147, 6.787, 5.193], [3.75, 1.628, 1.015], [7.494, 4.242, 9.419], [5.148, 5.573, 4.451], [4.821, 9.852, 0.636], [2.845, 7.161, 5.798], [1.732, 7.689, 1.823], [6.584, 5.191, 1.218], [10.245, 6.592, 2.38], [0.446, 0.84, 10.558], [3.83, 3.747, 5.846], [5.549, 10.021, 7.111], [8.693, 9.071, 7.44], [7.363, 8.049, 2.622], [5.322, 2.194, 8.027], [3.396, 2.125, 3.696], [0.14, 7.654, 10.291], [0.258, 4.626, 6.669], [8.067, 5.729, 3.73], [1.809, 2.097, 5.969], [6.844, 0.681, 3.563], [5.262, 8.331, 5.245], [10.094, 9.301, 2.098], [10.411, 0.594, 7.423], [6.817, 3.577, 4.955], [2.683, 5.498, 0.504], [9.737, 9.158, 4.49], [0.861, 5.194, 9.414], [2.642, 2.506, 8.522], [7.633, 1.211, 8.246], [9.671, 3.611, 4.64], [7.431, 9.664, 5.188], [4.946, 7.286, 7.593], [8.936, 2.292, 10.674], [1.942, 9.495, 3.599], [4.669, 4.475, 10.055], [6.234, 2.728, 2.397]], "Zr": [[5.53, 10.471, 4.958], [2.54, 1.07, 10.17]]}}, "structure_relaxed_by_dft": {"cubic_cell_side_angstrom": 10.669, "positions_angstrom": {"Hf": [[2.561, 3.052, 2.013], [8.335, 9.928, 3.016], [7.196, 3.27, 0.502], [3.343, 9.003, 1.996], [5.795, 0.386, 8.966], [9.184, 5.451, 5.472], [3.607, 1.797, 6.861], [4.24, 5.687, 6.27], [2.668, 4.286, 9.403], [10.331, 2.46, 1.439], [9.03, 7.957, 9.167], [9.239, 10.401, 5.996], [1.186, 6.503, 7.057], [6.463, 7.026, 4.132], [4.925, 3.454, 4.144], [10.532, 2.566, 6.287], [6.883, 2.842, 6.907], [6.379, 8.495, 0.564], [6.786, 8.32, 7.047], [1.871, 0.753, 4.291], [9.439, 1.026, 9.112], [6.025, 5.642, 8.964], [3.523, 8.769, 6.966], [4.578, 5.741, 1.11], [0.438, 8.014, 3.534], [9.579, 4.685, 8.726], [0.359, 9.433, 0.433], [0.743, 5.985, 0.739], [8.428, 5.973, 1.728], [5.588, 0.778, 1.775], [8.076, 2.562, 3.744]], "O": [[4.474, 10.279, 3.16], [8.648, 3.69, 2.041], [1.203, 1.561, 2.506], [8.397, 1.657, 5.762], [6.734, 9.254, 9.339], [3.305, 10.552, 5.802], [7.567, 6.892, 5.799], [9.921, 6.598, 7.867], [1.785, 2.919, 0.099], [10.666, 0.817, 4.91], [2.82, 5.394, 7.716], [4.012, 4.355, 2.511], [8.433, 4.259, 6.979], [9.446, 9.809, 9.88], [10.194, 2.822, 8.369], [5.771, 4.727, 7.233], [2.309, 9.886, 0.478], [3.69, 0.154, 8.618], [4.77, 7.513, 2.16], [8.109, 7.434, 0.269], [7.457, 6.894, 8.422], [5.348, 1.701, 5.592], [0.773, 4.146, 1.961], [5.259, 7.025, 10.317], [1.846, 8.304, 7.854], [7.234, 10.235, 1.338], [6.188, 1.598, 10.617], [9.496, 5.205, 0.118], [9.176, 1.194, 2.623], [0.158, 6.759, 5.184], [3.736, 1.631, 1.009], [7.463, 4.226, 9.373], [5.134, 5.562, 4.43], [4.81, 9.838, 0.621], [2.838, 7.179, 5.811], [1.747, 7.649, 1.821], [6.566, 5.186, 1.202], [10.223, 6.58, 2.371], [0.436, 0.841, 10.534], [3.826, 3.742, 5.829], [5.551, 9.998, 7.1], [8.672, 9.061, 7.431], [7.381, 8.021, 2.611], [5.297, 2.182, 8.022], [3.398, 2.113, 3.694], [0.13, 7.642, 10.275], [0.258, 4.618, 6.667], [8.034, 5.694, 3.726], [1.801, 2.109, 5.934], [6.82, 0.691, 3.567], [5.279, 8.296, 5.251], [10.067, 9.264, 2.101], [10.406, 0.592, 7.41], [6.802, 3.562, 4.946], [2.681, 5.493, 0.489], [9.727, 9.119, 4.494], [0.861, 5.193, 9.383], [2.65, 2.49, 8.509], [7.612, 1.195, 8.22], [9.661, 3.605, 4.623], [7.425, 9.648, 5.171], [4.935, 7.266, 7.592], [8.907, 2.296, 10.638], [1.937, 9.475, 3.574], [4.668, 4.453, 10.043], [6.22, 2.728, 2.388]], "Zr": [[5.51, 10.445, 4.954], [2.523, 1.065, 10.137]]}}, "run_times": ["melt and quench on the learned potential PET-MAD-S 1.6, 4 runs (99 atoms): 4,427 to 6,131 s each on 4 vCPUs (AMD EPYC).", "r²SCAN+rVV10 relaxation in VASP, 6 runs (99 atoms): 254 to 1,139 s each on 16 vCPUs (AMD EPYC, Intel Xeon).", "r²SCAN response to a field in VASP, 4 runs (99 atoms): 843 to 1,996 s each on 16 vCPUs (AMD EPYC, Intel Xeon).", "r²SCAN+rVV10 force constants in VASP, 4 runs (99 atoms): 534 to 1,005 s each on 16 vCPUs (AMD EPYC, Intel Xeon).", "r²SCAN+rVV10 elastic constants in VASP, 6 runs (99 atoms): 823 to 1,295 s each on 16 vCPUs (AMD EPYC, Intel Xeon).", "HSE06 levels in VASP, 4 runs (99 atoms): 173 to 1,068 s each on 16 vCPUs (AMD EPYC, Intel Xeon).", "r²SCAN optical spectrum in VASP, 4 runs (99 atoms): 512 to 818 s each on 16 vCPUs (AMD EPYC, Intel Xeon).", "melt and quench on the learned potential PET-MAD-S 1.6 (with VASP's single points, to correct its pressure), 2 runs (99 atoms): 7,315 to 7,684 s each on 4 vCPUs (AMD EPYC)."]}